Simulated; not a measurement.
{"formula": "Mn3PdPt4", "space_group": "Cmmm", "property": "magnetocrystalline anisotropy and orbital moments", "method": {"name": "r²SCAN with spin–orbit coupling, in the projected form, by second variation, summed by tetrahedra", "program": "dft", "known_error": "On 20 ferromagnetic metals in our tests, given their measured structures and orders, it had the measured easy direction for 16 and the anisotropy constant within a factor of two for 10, but another order can reverse its sign. r²SCAN has no unique form for spins that can tilt. On 60 random magnets with small cells, in the DFT code but with smearing, older PAW data and coarser k-meshes, the spin–orbit part in its multicollinear form, which we trust less, differed from the projected form's by a median of 21%, and had the other sign for 6. In the projected form, second variation came within 10% of self-consistent runs for 56 of the 58 of those that had both."}, "notes": ["The anisotropy field is 2K/M, the magnetic hardness is √(K/μ₀M²), and the bound on the energy product is for a coercivity as large as that field.", "The anisotropy is for 0 K, and includes the dipolar energy. We haven't tested the orbital moments against measurements.", "The remaining notes are on the crystal's structure and ground state.", "r²SCAN can give a metal moments that are too large, or that the real one lacks, and can choose the wrong order.", "r²SCAN's large moments on Mn made several metals' volumes over 5% too large in our tests."], "caution": "Some of these results are doubtful; see the notes after them.", "values": {"anisotropy_constant_MJ_per_m3": 0.54, "anisotropy_energy_meV_per_magnetic_atom": 0.13, "easy_axis": "c", "hard_axis": "b", "direction_is_clear_of_the_k_point_error": true, "anisotropy_field_T": 3.3, "magnetic_hardness_parameter": 1.98, "bound_on_the_energy_product_kJ_per_m3": 34, "spin_magnetisation_T": 0.41, "orbital_moments_μB": {"spins along c": {"Mn1": 0.034, "Mn2": 0.02, "Pd": 0.005, "Pt1": -0.005, "Pt2": 0.0}, "spins along a": {"Mn1": 0.029, "Mn2": 0.021, "Pd": 0.01, "Pt1": -0.004, "Pt2": 0.006}}}, "structure": {"cell": {"a": 7.631, "b": 7.876, "c": 3.941}, "sites": [["Mn", "2a", 0, 0, 0], ["Mn", "4j", 0, 0.261, 0.5], ["Pd", "2b", 0.5, 0, 0], ["Pt", "4e", 0.25, 0.25, 0], ["Pt", "4h", 0.2371, 0, 0.5]], "relaxed_in": "r²SCAN", "starting_structure": "a calculated one from the Open Quantum Materials Database"}, "ground_state": {"method": "r²SCAN", "program": "dft", "energy_above_hull_meV_per_atom": 0, "magnetic_order": "ferrimagnetic"}, "notes_on_the_results": {"notes": ["In the calculated order, spins are opposed in all of the Mn1–Mn2 pairs at 2.85 Å and in none of the Mn2–Mn2 pairs at 3.76 Å. An element's sites are numbered as they come in the structure. The real crystal's pattern can be another.", "Spin–orbit coupling is added to the collinear state by second variation. In r²SCAN the spin moments within atomic spheres are Mn1 −4.04, Mn2 4.07, Pd 0.12, Pt2 0.04 μB.", "The easiest direction is c. Spins along a cost 0.133 meV per magnetic atom more, and along b, the hardest, 1.231. The barrier between the first two is K = 0.54 MJ/m³, to within about 0.07 from the k-points and how they are summed.", "In meV per magnetic atom, the energy along a less that along c is made of +0.149 from spin–orbit coupling in second variation with smearing, +0.033 from removing the smearing and −0.049 from the dipolar fields between the atoms (without a sample's shape). Half the change in each element's spin–orbit energy is Mn +0.379, Pd +0.045, Pt −0.352. That splits what two elements cause together equally between them, and would add up to the first part if second order were exact.", "Orbital moments are means over a site's atoms, projected on orthogonalised (Löwdin) atomic orbitals, in second variation, and positive where parallel to the atom's spin.", "The elements' parts nearly cancel, so second variation may be far off a self-consistent result.", "The dipolar part is summed over the spin density of the run without spin–orbit coupling. It leaves out each atom's field on itself, taking an atom to be all the points that lie nearest to it.", "In its projected form, r²SCAN sees the spin density only along the direction that is being tested, so a tilt of the spins away from that direction has no exchange field.", "The finest k-mesh has 11,664 points. The directions' energies are summed on it by tetrahedra, which have no smearing but converge more slowly with the k-mesh. The density, the spin and orbital moments and the elements' shares have a Gaussian smearing of 0.1 eV. The PAW data and the cutoff, of 627 eV, are the defaults of the DFT code."]}, "run_times": {"this_property": ["r²SCAN single point (8 atoms, 432 k-points, spin-polarised): 17 s on 8 vCPUs (Intel Xeon).", "NumPy and SciPy, dipolar sum over the spin density: 2 s on 8 vCPUs (Intel Xeon).", "r²SCAN single point with force-theorem magnetic anisotropy, continued from the converged state, 2 runs (8 atoms, 432 k-points, spin-polarised): 3.1 min (3,456-point k-mesh for the non-self-consistent bands) and 7.2 min (11,664-point k-mesh for the non-self-consistent bands) on 8 vCPUs (Intel Xeon).", "Together these used 85 vCPU-minutes."]}}